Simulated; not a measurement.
{"formula": "BaSnGe", "space_group": "P6_3/mmc", "property": "Bader charges", "method": {"name": "r²SCAN, with Bader's analysis of the density", "program": "our DFT code", "known_error": "In our tests on over 100 crystals, our DFT code's and VASP's mean charges of an element differed by 0.01 e in the median, and by about 0.3 e at most, in perchlorates, where our DFT code's match a calculation with all the electrons."}, "notes": ["A Bader charge is not an oxidation state: in a salt it's usually smaller, and in an alloy it also counts how the atoms share the space.", "Our own script averages the atoms' charges, and gives any maximum of the density on a bond between two like atoms of a non-metal or metalloid to those atoms.", "Electrons between the atoms, as in an electride, count as an atom's unless the density has a maximum there.", "The values leave out spin–orbit coupling."], "values": {"mean_charges_e": {"Ba": 1.22, "Sn": -0.41, "Ge": -0.81}, "mean_basin_volumes_Å3": {"Ba": 30.0, "Sn": 34.9, "Ge": 30.8}}, "structure": {"cell": {"a": 4.454, "c": 22.261}, "sites": [["Ba", "2a", 0, 0, 0], ["Ba", "2b", 0, 0, 0.25], ["Sn", "4f", "1/3", "2/3", 0.1424], ["Ge", "4f", "1/3", "2/3", 0.5952]], "relaxed_in": "r²SCAN", "starting_structure": "a calculated one from the Alexandria database"}, "ground_state": {"method": "r²SCAN", "program": "our DFT code", "energy_above_hull_meV_per_atom": 33, "magnetic_order": "none"}, "notes_on_the_results": {"notes": ["The remaining notes are on the crystal's structure and ground state.", "Another structure of this formula, one from Alexandria in space group P3m1, lies 21 meV per atom below the crystal."]}, "run_times": {"this_property": ["Our DFT code, r²SCAN single point with Bader charges (12 atoms, 363 k-points): 35 s on 4 vCPUs (AMD EPYC)."]}}